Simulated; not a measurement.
{"formula": "NbVF6", "space_group": "P-1", "property": "shifts of the vibrations at Γ with pressure", "method": {"name": "harmonic modes at Γ, from force constants by displacements in r²SCAN+U, in cells with 2% less and more volume, with the shape and atoms relaxed, in the same magnetic order", "program": "The DFT code, with our own scripts for the modes and their slopes", "known_error": "We haven't tested a magnet's slopes against measurement, but in 14 insulators without moments, half of 62 measured slopes, all under 10 cm⁻¹ per GPa, were met within 0.4."}, "notes": ["A Grüneisen parameter is −d ln ν/d ln V, and a slope is that times the frequency over the bulk modulus, both at zero pressure and 0 K.", "In our tests, two codes' Grüneisen parameters differed by up to 0.15 for lines above 170 cm⁻¹, and mostly by up to 0.4 for those from 90 to 150, and none under 90 was compared. For a line near 90 cm⁻¹ that pressure softens fast, they were −5.9 and −4.4.", "Polar modes are taken at their transverse frequencies.", "The cell's angles change too, so the axes' changes needn't add up to the volume's.", "The remaining notes are on the crystal's structure and ground state.", "r²SCAN+U can choose the wrong magnetic order, or give one to a crystal that really has none."], "caution": "Some of these results are doubtful; see the notes after them.", "values": {"highest_mode_slope_cm-1_per_GPa": -8.5, "highest_mode_gruneisen_parameter": -0.15, "least_gruneisen_parameter_of_modes_from_50_cm-1": -1.2, "modes": [{"frequency_cm-1": 71, "symmetry": "Ag", "allowed_in": "Raman", "gruneisen_parameter": 6.1, "slope_cm-1_per_GPa": 43.5, "kinetic_energy_and_motion": "F 100%"}, {"frequency_cm-1": 96, "symmetry": "Ag", "allowed_in": "Raman", "gruneisen_parameter": 4.0, "slope_cm-1_per_GPa": 38.3, "kinetic_energy_and_motion": "F 100%"}, {"frequency_cm-1": 154, "symmetry": "Au", "allowed_in": "infrared", "gruneisen_parameter": -1.2, "slope_cm-1_per_GPa": -18.7, "kinetic_energy_and_motion": "F 92%"}, {"frequency_cm-1": 169, "symmetry": "Au", "allowed_in": "infrared", "gruneisen_parameter": -0.2, "slope_cm-1_per_GPa": -3.1, "kinetic_energy_and_motion": "F 94%"}, {"frequency_cm-1": 179, "symmetry": "Ag", "allowed_in": "Raman", "gruneisen_parameter": 2.94, "slope_cm-1_per_GPa": 52.5, "kinetic_energy_and_motion": "F 100%"}, {"frequency_cm-1": 185, "symmetry": "Au", "allowed_in": "infrared", "gruneisen_parameter": 0.43, "slope_cm-1_per_GPa": 8.0, "kinetic_energy_and_motion": "F 88%"}, {"frequency_cm-1": 214, "symmetry": "Au", "allowed_in": "infrared", "gruneisen_parameter": -0.22, "slope_cm-1_per_GPa": -4.7, "kinetic_energy_and_motion": "F 55%, Nb 29%, V 16%"}, {"frequency_cm-1": 223, "symmetry": "Au", "allowed_in": "infrared", "gruneisen_parameter": -0.16, "slope_cm-1_per_GPa": -3.5, "kinetic_energy_and_motion": "F 49%, V 31%, Nb 20%"}, {"frequency_cm-1": 232, "symmetry": "Ag", "allowed_in": "Raman", "gruneisen_parameter": 0.92, "slope_cm-1_per_GPa": 21.4, "kinetic_energy_and_motion": "F 100%"}, {"frequency_cm-1": 235, "symmetry": "Au", "allowed_in": "infrared", "gruneisen_parameter": -0.26, "slope_cm-1_per_GPa": -6.1, "kinetic_energy_and_motion": "F 76%, Nb 17%"}, {"frequency_cm-1": 242, "symmetry": "Ag", "allowed_in": "Raman", "gruneisen_parameter": 0.29, "slope_cm-1_per_GPa": 6.9, "kinetic_energy_and_motion": "F 100%"}, {"frequency_cm-1": 248, "symmetry": "Ag", "allowed_in": "Raman", "gruneisen_parameter": 0.45, "slope_cm-1_per_GPa": 11.2, "kinetic_energy_and_motion": "F 100%"}, {"frequency_cm-1": 329, "symmetry": "Au", "allowed_in": "infrared", "gruneisen_parameter": 0.5, "slope_cm-1_per_GPa": 16.6, "kinetic_energy_and_motion": "V 59%, F 23%, Nb 18%; stretches V–F"}, {"frequency_cm-1": 338, "symmetry": "Au", "allowed_in": "infrared", "gruneisen_parameter": 0.68, "slope_cm-1_per_GPa": 22.9, "kinetic_energy_and_motion": "V 64%, Nb 21%; stretches V–F"}, {"frequency_cm-1": 367, "symmetry": "Au", "allowed_in": "infrared", "gruneisen_parameter": 0.49, "slope_cm-1_per_GPa": 17.9, "kinetic_energy_and_motion": "V 43%, F 38%, Nb 19%; stretches V–F"}, {"frequency_cm-1": 393, "symmetry": "Ag", "allowed_in": "Raman", "gruneisen_parameter": 0.35, "slope_cm-1_per_GPa": 13.8, "kinetic_energy_and_motion": "F 100%; stretches Nb–F and V–F"}, {"frequency_cm-1": 485, "symmetry": "Ag", "allowed_in": "Raman", "gruneisen_parameter": -0.69, "slope_cm-1_per_GPa": -33.4, "kinetic_energy_and_motion": "F 100%; stretches Nb–F and V–F"}, {"frequency_cm-1": 501, "symmetry": "Au", "allowed_in": "infrared", "gruneisen_parameter": -0.07, "slope_cm-1_per_GPa": -3.8, "kinetic_energy_and_motion": "F 81%, Nb 16%; stretches Nb–F and V–F"}, {"frequency_cm-1": 512, "symmetry": "Au", "allowed_in": "infrared", "gruneisen_parameter": -0.05, "slope_cm-1_per_GPa": -2.8, "kinetic_energy_and_motion": "F 80%, Nb 17%; stretches Nb–F"}, {"frequency_cm-1": 531, "symmetry": "Au", "allowed_in": "infrared", "gruneisen_parameter": -0.07, "slope_cm-1_per_GPa": -3.9, "kinetic_energy_and_motion": "F 78%, Nb 20%; stretches Nb–F"}, {"frequency_cm-1": 567, "symmetry": "Ag", "allowed_in": "Raman", "gruneisen_parameter": -0.15, "slope_cm-1_per_GPa": -8.5, "kinetic_energy_and_motion": "F 100%; stretches Nb–F and V–F"}], "bulk_modulus_GPa": 10.0, "percent_change_of_axes_for_1_percent_of_volume": {"a": 0.52, "b": 0.7, "c": 0.06}}, "structure": {"cell": {"a": 5.246, "b": 5.26, "c": 5.531, "alpha": 64.7, "beta": 63.33, "gamma": 61.99}, "sites": [["Nb", "1a", 0, 0, 0], ["V", "1h", 0.5, 0.5, 0.5], ["F", "2i", 0.1475, 0.3409, 0.768], ["F", "2i", 0.2276, 0.8491, 0.2682], ["F", "2i", 0.3723, 0.7545, 0.7575]], "relaxed_in": "r²SCAN+U (U = 1 eV on V)", "starting_structure": "a calculated one from the Materials Project"}, "ground_state": {"method": "r²SCAN+U", "program": "dft", "energy_above_hull_meV_per_atom": 5, "magnetic_order": "ferromagnetic"}, "notes_on_the_results": {"notes": ["Those differ slightly, which adds to the error of any difference between the runs, and can by itself fail a check.", "A separate calculation of its harmonic spectrum, by frozen waves, found no imaginary mode at its own wavevectors.", "The remaining notes are on the crystal's structure and ground state.", "The crystal's relaxation began in space group R-3 with 8 atoms in the primitive cell, and didn't keep that symmetry.", "The crystal has moments on Nb, which has no U, and in our tests on such compounds the gap in r²SCAN+U was typically a third of HSE06's."]}, "run_times": {"this_property": ["r²SCAN+U relaxation in a fixed cell, 11 runs (8 atoms, 7×7×7 k-mesh, spin-polarised): from 15 s (1 step) to 57 s (6 steps) on 16 vCPUs (AMD EPYC), summing to 7.2 min.", "r²SCAN+U finite-difference Γ-point phonons with their ground state, 2 runs (8 atoms, 7×7×7 k-mesh, spin-polarised): 8.0 to 9.3 min each on 16 vCPUs (AMD EPYC).", "r²SCAN+U finite-difference Γ-point phonons with their ground state (8 atoms, 7×7×7 k-mesh, spin-polarised): 4.8 min on 16 vCPUs (AMD EPYC).", "Together these used 7.8 vCPU-hours."]}}